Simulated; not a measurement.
{"formula": "MgF2", "space_group": "P4_2/mnm", "property": "a dopant's or impurity's charge states, levels and formation energy", "of": {"defect": "interstitial H"}, "series": ["Guests between the atoms in MgF2 (P4_2/mnm)", "H between the atoms in different crystals"], "results": {"r²SCAN": {"method": {"name": "r²SCAN supercell at one k-point, searched from several starting structures in PBEsol, corrected for its size, and set against HSE06's band edges, with the energies of the states that are stable or nearly so from a larger supercell of 192 atoms", "program": "VASP 6.6.1 for the supercells and the alignment of the band edges, and our DFT code for the host's permittivities, gap in HSE06 and competing phases, with our own scripts for the search, the relaxations and the size correction", "known_error": "As it's run here, 10 levels of interstitial hydrogen were 0.07 eV from measured ones on average, or 25% of their mean depth, and mostly too deep. The tests of the method as it's run here weren't blind: the calculation, and our rules for which values count, were refined after results on those cases had been seen, though nothing was fitted to them. With earlier builds and no larger supercell, a blind test passed our mark on hydrogen in eight semiconductors, whose depths were 0.07 eV from measured ones on average (17% of the mean depth). In wide gaps hydrogen came out deep where a shallow state is also seen. Formation energies were checked only for 8 interstitial 3d metals in Si, and were 0.43 eV (16%) from measured ones on average, and mostly too low.", "formation_energies": "They are VASP's, all lowered by 0.06 eV, which is our DFT code's difference from it on single points at a charge of +1, each with its own elements. That is because VASP's PAW files here are lighter."}, "values": {"host_band_gap_in_HSE06_eV": 9.47, "stable_charges": [1, -1], "further_charges_may_be_stable": true, "transition_levels": [{"charges": "+1/-1", "above_valence_band_eV": 6.68, "below_conduction_band_eV": 2.79}], "formation_energy_with_fermi_level_at_valence_band_top_eV": {"+1": -2.91, "0": 3.79, "-1": 10.45}, "formation_energy_with_fermi_level_in_mid_gap_eV": 1.82, "growth_for_these_energies": {"favours_the_defect": "most", "chemical_potentials_from_elements_at_0_K_eV": {"H": -0.71}, "in_equilibrium_with": ["H₂ gas at 1000 K and 1 bar"]}, "capture_of_a_carrier": {"charge_before": -1, "captures": "hole", "zero_phonon_line_eV": 6.66, "relaxation_energy_eV": 3.02, "mean_phonon_energy_meV": 49, "huang_rhys_factor": 62.0, "classical_barrier_to_nonradiative_capture_eV": 1.1, "emission_peak_if_radiative_eV": 3.64, "emission_width_at_300_K_eV": 1.05}}, "bader_charges": {"method": "Bader's partition of r²SCAN's density in our DFT code, on VASP's structures and spins, in units of e. They are usually much smaller than formal charges.", "by_the_cell's_charge": {"+1": {"guest": 0.73, "nearest_neighbours": [{"element": "F", "count": 2, "mean_charge": -0.83, "in_the_perfect_crystal": -0.9}]}, "−1": {"guest": -0.75, "nearest_neighbours": [{"element": "Mg", "count": 4, "mean_charge": 1.79, "in_the_perfect_crystal": 1.8}, {"element": "F", "count": 4, "mean_charge": -0.92, "in_the_perfect_crystal": -0.9}]}}}, "second_code": {"method": "Our DFT code repeated the stable states in r²SCAN as single points on VASP's structures and spins, with its own PAW files and its own energies of the elements. It then searched each for a lower electronic state, with the spin free and the atoms held. The structures, the band edges, any change in a larger supercell and any hydrogen-like estimate are taken from the first calculation, so those aren't checked.", "levels_above_valence_band": {"(+1/−1)": {"VASP_eV": 6.68, "dft_eV": 6.69, "difference_as_percent_of_the_gap": 0.1}}, "formation_energy_from_the_elements_in_mid_gap": {"VASP_eV": 1.17, "dft_eV": 1.11, "difference_as_percent": -4.9}, "search_by_charge": {"+1": "It found no state more than 0.05 eV lower.", "−1": "It found no state more than 0.05 eV lower."}}, "g0w0": {"method": "Our DFT code ran G₀W₀ from r²SCAN, without spin–orbit coupling, on the host's own cell, with a k-mesh of 5×3×3, and on the defect's closed shells, with the supercell's 78 sites and one k-point. A closed shell's quasiparticle gives the level with the atoms held, and our own code corrects that for the cell's size, taking its charge as a point. VASP's energy of the relaxation that follows is added where an electron leaves, and subtracted where one arrives. A level that takes several electrons at once is the mean of its steps. These levels weren't converged in the cell's size or checked against measurements, and a d or f level can depend strongly on the functional from which G₀W₀ starts.", "host's_gap_eV": 12.54, "levels": {"(+1/−1)": {"r²SCAN's_level_as_percent_of_HSE06's_gap": 71, "no_value_in_G₀W₀": "Some of the charge went to a band."}}}}, "HSE06": {"method": {"name": "HSE06 supercell at one k-point, with the atoms relaxed from where r²SCAN left them after a search in PBEsol, and also from where the other hybrid did, and corrected for its size, with r²SCAN's changes of energy in a larger supercell of 192 atoms", "program": "Our DFT code, after the semilocal runs in VASP 6.6.1, with our own scripts for the search, the relaxations and the size correction", "known_error": "As it's run here, 10 levels of interstitial hydrogen were 0.06 eV from measured ones on average, or 23% of their mean depth. The tests of the method as it's run here weren't blind: the calculation, and our rules for which values count, were refined after results on those cases had been seen, though nothing was fitted to them. With an earlier build of VASP, no larger supercell and the atoms held, a blind test passed our mark on hydrogen in eight semiconductors, whose depths were 0.09 eV from measured ones on average (20% of the mean depth). In wide gaps hydrogen came out deep where a shallow state is also seen."}, "values": {"host_band_gap_eV": 9.47, "stable_charges": [1, -1], "transition_levels": [{"charges": "+1/-1", "above_valence_band_eV": 6.78, "below_conduction_band_eV": 2.69}]}}, "DD-RSH-CAM": {"method": {"name": "DD-RSH-CAM supercell at one k-point, with the atoms relaxed from where r²SCAN left them after a search in PBEsol, and also from where the other hybrid did, and corrected for its size, with r²SCAN's changes of energy in a larger supercell of 192 atoms", "program": "Our DFT code, after the semilocal runs in VASP 6.6.1, with our own scripts for the search, the relaxations and the size correction", "known_error": "As it's run here, 10 levels of interstitial hydrogen were 0.18 eV from measured ones on average, or 67% of their mean depth, and mostly too deep. We count that as a miss. The tests of the method as it's run here weren't blind: the calculation, and our rules for which values count, were refined after results on those cases had been seen, though nothing was fitted to them. With an earlier build of VASP, no larger supercell and the atoms held, a blind test passed our mark on hydrogen in eight semiconductors, whose depths were 0.13 eV from measured ones on average (29% of the mean depth). In wide gaps hydrogen came out deep where a shallow state is also seen."}, "values": {"host_band_gap_eV": 14.21, "stable_charges": [1, -1], "transition_levels": [{"charges": "+1/-1", "above_valence_band_eV": 10.18, "below_conduction_band_eV": 4.04}]}}}, "agreement": "The functionals r²SCAN, HSE06 and DD-RSH-CAM agree that this defect can turn positive (a donor level) or negative (an acceptor level), and that it is stable at a charge of +1 and −1. A level counts here however deep it is, and needn't dope the crystal. Further charges may be stable in r²SCAN. The one level that can be compared is (+1/−1): r²SCAN, HSE06 and DD-RSH-CAM put it 71%, 72% and 72% of the way up their gaps, and differ by 1% of the gap. These results aren't independent: the hybrids start from r²SCAN's structures and spins, or from each other's, and try no other charge, and r²SCAN takes HSE06's band edges.", "formation_energy_from_the_elements_in_mid_gap": {"about": "The guest comes from its element at 0 K, and any atom that it replaces returns to its own, so no compound limits their chemical potentials. The Fermi level is in the middle of HSE06's gap, and each method has its own lowest charge there. The elements have r²SCAN's structures and magnetic orders in each method, but for weak moments and moves worth under 0.05 eV, and any change that r²SCAN found in a larger supercell is added in each. Unless it's noted otherwise, the r²SCAN and rev-vdW-DF2 values are VASP's, shifted by our DFT code's difference from it on single points in r²SCAN. The HSE06 value comes from the same code and supercells as its levels, with no dispersion forces. The rev-vdW-DF2 value comes from single points in VASP on r²SCAN's structures and spins, at each charge within 0.5 eV of the lowest in r²SCAN. HSE06's and rev-vdW-DF2's formation energies haven't been checked against measurements.", "r²SCAN": {"program": "VASP, shifted towards our DFT code", "charge": 1, "energy_eV": 1.11}, "HSE06": {"program": "our DFT code", "charge": 1, "energy_eV": 1.03, "by_charge_with_fermi_level_at_valence_band_top_eV": {"+1": -3.7, "−1": 9.86}}, "rev-vdW-DF2": {"program": "VASP, shifted towards our DFT code", "charge": 1, "energy_eV": 1.05}, "agreement": {"on_the_sign": "they agree", "spread_eV": 0.08, "spread_as_percent_of_the_mean_size": 8}}, "explaining_quantities": {"about": "These are for the first supercell, and the charges that came out stable, except those whose energy is only an estimate. Each functional relaxes from the last one's structure, and stops once it's predicted to gain under 8 meV more (16 in r²SCAN, after its first step), so distances may be a few hundredths of an Å off its own minimum, or still the last one's. One k-point can split bonds that should be equal, by as much as 6% for a soft centre in a narrow gap, and so a splitting of that size doesn't show a real distortion. A guest's move off its site may be false too. Orbitals are Kohn–Sham ones at the supercell's one k-point, which misses the band edges, and count from that functional's own valence-band top with no correction for the cell's charge, so they aren't transition levels. The nearest atoms needn't all be bonded.", "host_band_edges_on_r²SCAN's_structure_with_the_mean_potentials_aligned": {"r²SCAN": {"valence_band_top_eV": 0.0, "conduction_band_bottom_eV": 8.05}, "HSE06": {"valence_band_top_eV": -1.13, "conduction_band_bottom_eV": 8.34}}, "host_static_permittivity_in_r²SCAN_principal_values": [4.6, 5.4, 5.4], "r²SCAN": {"moments_and_shares": "within VASP's atomic spheres", "by_charge": {"+1": {"no_atom_moved_in_this_functional": true, "nearest_atoms_Å": {"F": [1.13, 1.22, 2.33, 2.33]}, "largest_move_of_a_host_atom_Å": 0.51, "the_cell's_moment_μB": 0, "highest_filled_orbital": {"eV": -0.18, "percent_on_the_guest": 0}, "lowest_empty_orbital": {"eV": 8.35, "percent_on_the_guest": 2}}, "-1": {"no_atom_moved_in_this_functional": true, "nearest_atoms_Å": {"Mg": [2.01, 2.04, 2.25, 2.43], "F": [2.13, 2.28, 2.33, 2.39]}, "largest_move_of_a_host_atom_Å": 0.83, "the_cell's_moment_μB": 0, "highest_filled_orbital": {"eV": 3.94, "percent_on_the_guest": 48}, "lowest_empty_orbital": {"eV": 8.82, "percent_on_the_guest": 1}}}}, "HSE06": {"moments_and_shares": "Hirshfeld's and Voronoi's, in our DFT code", "by_charge": {"+1": {"nearest_atoms_Å": {"F": [1.11, 1.2, 2.33, 2.33]}, "largest_move_of_a_host_atom_Å": 0.53, "the_cell's_moment_μB": 0, "highest_filled_orbital": {"eV": -0.18, "percent_on_the_guest": 0}, "lowest_empty_orbital": {"eV": 9.81, "percent_on_the_guest": 2}}, "-1": {"nearest_atoms_Å": {"Mg": [1.98, 2.01, 2.23], "F": [2.12, 2.24, 2.31, 2.41]}, "largest_move_of_a_host_atom_Å": 0.81, "the_cell's_moment_μB": 0, "highest_filled_orbital": {"eV": 4.43, "percent_on_the_guest": 63}, "lowest_empty_orbital": {"eV": 10.24, "percent_on_the_guest": 1}}}}, "DD-RSH-CAM": {"moments_and_shares": "Hirshfeld's and Voronoi's, in our DFT code", "by_charge": {"+1": {"nearest_atoms_Å": {"F": [1.09, 1.19, 2.33, 2.33]}, "largest_move_of_a_host_atom_Å": 0.55, "the_cell's_moment_μB": 0, "highest_filled_orbital": {"eV": -0.18, "percent_on_the_guest": 0}, "lowest_empty_orbital": {"eV": 14.58, "percent_on_the_guest": 2}}, "-1": {"nearest_atoms_Å": {"Mg": [1.88, 1.97, 2.09], "F": [2.09, 2.2, 2.25]}, "largest_move_of_a_host_atom_Å": 0.71, "the_cell's_moment_μB": 0, "highest_filled_orbital": {"eV": 5.78, "percent_on_the_guest": 67}, "lowest_empty_orbital": {"eV": 15.01, "percent_on_the_guest": 1}}}}}, "structure": {"host": {"relaxed_in": "r²SCAN", "relaxed_by": "our DFT code", "cell": {"a": 4.619, "c": 3.045}, "sites": [["Mg", "2a", 0, 0, 0], ["F", "4f", 0.303, 0.303, 0]], "starting_structure": "a measured one from the Crystallography Open Database"}, "defect_in_r²SCAN": {"supercell_vectors_Å": [[9.239, 0.0, -3.045], [0.0, 4.619, -9.134], [4.619, 9.239, 0.0]], "the_16_nearest_atoms_from_the_guest_by_charge_Å": {"+1": [["F", -0.61, 0.96, -0.01], ["F", 0.67, -1.02, 0.0], ["F", -1.47, -1.0, -1.51], ["F", -1.47, -0.99, 1.51], ["F", 1.51, 0.96, 1.51], ["F", 1.51, 0.96, -1.52], ["Mg", -2.45, -0.11, 0.0], ["Mg", 2.48, 0.06, 0.0], ["Mg", 0.1, 2.34, -1.58], ["Mg", 0.1, 2.34, 1.6], ["Mg", -0.03, -2.36, 1.57], ["Mg", -0.03, -2.36, -1.58], ["F", 0.88, 3.19, 0.01], ["F", -0.84, -3.22, 0.0], ["F", -0.84, 1.35, -3.01], ["F", -0.84, 1.35, 3.02]], "-1": [["Mg", -1.94, 0.51, 0.09], ["Mg", 0.17, -1.54, -1.32], ["F", 1.66, -1.32, 0.17], ["Mg", 0.18, -1.6, 1.57], ["F", -1.51, -0.49, -1.64], ["F", -1.4, -0.42, 1.81], ["F", -0.88, 2.22, 0.11], ["Mg", 2.37, 0.55, 0.12], ["F", 1.57, 1.58, -1.42], ["F", -0.75, -2.6, 0.11], ["F", 1.53, 1.56, 1.64], ["F", 1.05, -0.73, -2.92], ["Mg", 0.14, 2.95, -1.42], ["Mg", 0.12, 2.98, 1.62], ["F", 1.06, -0.74, 3.15], ["F", -3.53, -0.77, 0.11]]}}}, "notes": {"on all the methods": ["Charges from +1 to −1 were calculated, in a supercell of 78 atoms whose images lie 9.7 Å apart. There, at one mean-value k-point, away from Γ, VASP relaxed 36 defect structures with PBEsol, and then, with r²SCAN, the best at each charge that the defect held. A relaxation stops, often at its first step in the second functional, once it is predicted to gain under 4 meV more in the first or 8 meV in the second (16 after its first step), and that gain is counted. One that runs out of steps may have up to 50 meV left. The size correction (after Kumagai and Oba) uses a static permittivity of 4.6 to 5.4 by axis. Of the structures in PBEsol, 20 began from random places, at charges of +1, 0 and −1. Where PBEsol left other forms near the best there, the lowest few were relaxed in r²SCAN too. Last, five in PBEsol began from the best structure of a nearby charge. That stage found no clearly lower state that is counted. Since the first supercell's size can decide between close structures, one more of them, at a charge of −1, was relaxed in r²SCAN in a larger one too. No clearly lower state came of that.", "Only the nearest neighbours are listed, so longer bonds may be left out.", "Every value leaves out spin–orbit coupling, which in r²SCAN hardly changes the host's gap.", "The host was relaxed with its symmetry kept. On a coarser k-mesh that both codes took, VASP's gap with the supercell's PAW files differs from our DFT code's in HSE06 by −0.035 eV (−0.4%), and in DD-RSH-CAM by −0.087 eV (−0.6%). The conduction-band bottom is set by our DFT code's gap, so depths below it from VASP's cells would change by as much against VASP's own.", "DD-RSH-CAM's share of exact exchange comes from the electronic permittivity in r²SCAN, and wasn't made self-consistent. Fitted to the screening in the random-phase approximation on r²SCAN's bands, its inverse range is 1.53 Å⁻¹.", "The search can still miss a lower structure. In 91 settled defects of a random sample, twelve further random starting structures at each charge that they held lowered the least energy at some Fermi level by over 0.1 eV in 11, in r²SCAN's first supercell. The median of those falls was 0.4 eV (17% of the gap), and the largest 1.9 eV. Counting unstable charges too, 27 of 424 states fell by over 0.1 eV. This record's values include no such further random structures.", "To scale any error here, 0.1 eV is 1.1% of this crystal's gap in HSE06. The tests and other runs of ours that the methods' notes cite mostly used earlier builds of the programs."], "on r²SCAN": ["Aligned by the mean electrostatic potential, HSE06's valence-band top lies 1.13 eV below r²SCAN's, and its conduction-band bottom 0.29 eV above r²SCAN's, whose gap is 8.05 eV with the supercell's settings. Unless it is said below, a deep level stays put while those edges move, so its depth changes by that edge's shift.", "With r²SCAN, VASP also relaxed the states that are stable or nearly so in a larger supercell, of 192 atoms whose images lie 13.1 Å apart, and corrected them likewise. That changed their energies by −0.03 eV at +1, −0.01 eV at 0 and 0.00 eV at −1. The results include those changes, while the structures and the relaxation that follows a capture are the first cell's. Any other charge takes the change of the nearest one that was repeated. Counting from the valence-band top, the first cell alone gave (+1/−1) at 6.67 eV.", "The level (+1/−1) takes more than one electron at once, but there the charge 0 lies 0.02 eV higher, so near that a negative U isn't shown.", "At a charge of +1, it has 2 F at 1.13 to 1.22 Å. At a charge of −1, it has 4 Mg at 2.01 to 2.43 Å and 4 F at 2.13 to 2.39 Å, and one F atom has moved 0.8 Å away from it.", "At a charge of −1 the defect can capture a hole from the valence-band top, which frees 6.66 eV. The atoms then move, by 4.1 amu^½ Å in mass-weighted distance, and give 3.02 eV to phonons, so the emission peaks at 3.64 eV. Of that relaxation, 0.67 eV is the correction for the cell's size, mostly for the ions' polarisation beyond it. The motion and its forces are only those within the cell. By the forces that set off that motion, the phonons' mean energy is 49 meV, and so the Huang–Rhys factor is 62. That makes the band 0.90 eV wide at half its height in the cold, and 1.05 eV at 300 K. The two states' parabolas cross 1.1 eV up, which is the classical barrier to capture without light. Any error in HSE06's gap passes into these energies. This capture is at the level (0/−1), 6.66 eV above the valence-band top and 2.80 eV below the conduction-band bottom. That isn't among the levels above, since the state at a charge of 0 misses being stable by 0.02 eV where it comes nearest. In that state, with one unpaired electron and 65% of the atoms' spin on one H, it has 6 F at 1.93 to 2.31 Å and 2 Mg at 2.33 Å. Stiff modes rule the phonons' mean energy, so the Huang–Rhys factor is a lower bound. The hole is taken from its band's edge, though by this method it first traps itself in this crystal, by 1.42 eV, which would lower the zero-phonon line by as much. In our tests of an earlier version of this method in GaN, emission peaks were 0.15 to 0.9 eV too low, or 4 to 26% of its gap.", "H₂ is taken as no richer than at 1000 K and 1 bar, and all else is at 0 K. With the Fermi level less than 2.91 eV above the valence-band top its energy is below zero, so it would form until it had pushed the Fermi level back.", "HSE06 often makes so wide a gap too narrow, by a few tenths of an eV or, in the widest, by over 2 eV, so levels may lie further from one edge or both than is given, and one just inside the true gap may be missed. The edges' error also passes into the formation energies of charged states, and of those with a shallow or localised carrier.", "The chemical potentials rest on energies at 0 K in r²SCAN, by our DFT code, of the elements, the host and any competing phases, each relaxed within its symmetry and searched for lower magnetic states in small cells. Those phases were picked from lists of known and predicted crystals by earlier calculations and learned potentials' estimates, so one may have been missed. Unmeasured cells that seem to be only the host with a little of the guest weren't counted."], "on HSE06": ["Our DFT code then relaxed the perfect cell and four of the defect's structures in HSE06, on the same lattice. The perfect cell's atoms hardly moved. The valence-band top and the gap of 9.47 eV are HSE06's by our DFT code for the crystal's own cell, whose atoms were relaxed likewise, but on a k-mesh and with its symmetry kept. That hardly changed the gap.", "At each structure's end our DFT code searched for a lower electronic state, with the net spin free. The atoms were held in that search, so it can miss a state that is lower only once they have moved. For the states that count it found none more than 0.03 eV lower.", "At a charge of −1 the defect was also relaxed from the structure and spin that it has in DD-RSH-CAM, which gave no clearly lower state that it holds tightly.", "With r²SCAN, VASP also relaxed the states that are stable or nearly so in a larger supercell, of 192 atoms whose images lie 13.1 Å apart, and corrected them likewise. That changed their energies by −0.03 eV at +1, −0.01 eV at 0 and 0.00 eV at −1. HSE06 wasn't run in that cell, and its energies at those charges are given the same changes. Any other charge takes the change of the nearest one that was repeated.", "As the Fermi level rises through the gap, the defect's charge goes from +1 to −1. (+1/−1) lies 6.78 eV above the valence-band top and 2.69 eV below the conduction-band bottom. It takes more than one electron at once (negative U), and there the charge 0 lies 0.19 eV higher.", "Counting from the valence-band top, the study from r²SCAN's energies, in the same gap, has (+1/−1) at 6.68 eV.", "At a charge of +1, it has 2 F at 1.11 to 1.20 Å. At a charge of −1, it has 3 Mg at 1.98 to 2.23 Å and 4 F at 2.12 to 2.41 Å, and one F atom has moved 0.8 Å away from it.", "The defect's own relaxation in HSE06 gained 0.01 eV at +1, 0.00 eV at 0 and 0.01 eV at −1.", "From H₂ gas at 1000 K and 1 bar, whatever else that would form, H⁺ costs −2.99 eV with the Fermi level at the valence-band top.", "The following capture's numbers are only for information, and aren't settled, since one of its two states isn't counted as stable. At a charge of −1 the defect can capture a hole from the valence-band top, which frees 6.59 eV. The atoms then move, by 4.1 amu^½ Å in mass-weighted distance, and give 3.07 eV to phonons, so the emission peaks at 3.52 eV. Of that relaxation, 0.67 eV is the correction for the cell's size, mostly for the ions' polarisation beyond it. The motion and its forces are only those within the cell. By the forces that set off that motion, the phonons' mean energy is 50 meV, and so the Huang–Rhys factor is 61. That makes the band 0.93 eV wide at half its height in the cold, and 1.07 eV at 300 K. The two states' parabolas cross 1.0 eV up, which is the classical barrier to capture without light. Any error in HSE06's gap passes into these energies. This capture is at the level (0/−1), 6.59 eV above the valence-band top and 2.88 eV below the conduction-band bottom. That isn't among the levels above, since the state at a charge of 0 misses being stable by 0.19 eV where it comes nearest. In that state, with one unpaired electron and 56% of the atoms' spin on one H, it has 6 F at 1.93 to 2.31 Å and 2 Mg at 2.33 Å.", "HSE06 often makes so wide a gap too narrow, by a few tenths of an eV or, in the widest, by over 2 eV, so levels may lie further from one edge or both than is given, and one just inside the true gap may be missed."], "on DD-RSH-CAM": ["Our DFT code then relaxed the perfect cell and four of the defect's structures in DD-RSH-CAM, on the same lattice. The perfect cell's atoms moved by up to 0.01 Å, which gained 0.03 eV, and the defect's structures were given the same moves beforehand. The valence-band top and the gap of 14.21 eV are DD-RSH-CAM's by our DFT code for the crystal's own cell, whose atoms were relaxed likewise, but on a k-mesh and with its symmetry kept. That widened the gap by 0.01 eV. DD-RSH-CAM's share of exact exchange falls from 100% at short range to 51% at long range, which is the inverse of the crystal's electronic permittivity, and is half way between at 0.3 Å.", "At each structure's end our DFT code searched for a lower electronic state, with the net spin free. The atoms were held in that search, so it can miss a state that is lower only once they have moved. For the states that count it found none more than 0.03 eV lower.", "At a charge of −1 the defect was also relaxed from the structure and spin that it has in HSE06, which gave no clearly lower state that it holds tightly.", "With r²SCAN, VASP also relaxed the states that are stable or nearly so in a larger supercell, of 192 atoms whose images lie 13.1 Å apart, and corrected them likewise. That changed their energies by −0.03 eV at +1, −0.01 eV at 0 and 0.00 eV at −1. DD-RSH-CAM wasn't run in that cell, and its energies at those charges are given the same changes. Any other charge takes the change of the nearest one that was repeated.", "As the Fermi level rises through the gap, the defect's charge goes from +1 to −1. (+1/−1) lies 10.18 eV above the valence-band top and 4.04 eV below the conduction-band bottom. It takes more than one electron at once (negative U), and there the charge 0 lies 0.21 eV higher.", "Counting from the valence-band top, the study from r²SCAN's energies, in HSE06's gap of 9.5 eV, has (+1/−1) at 6.68 eV. That puts (+1/−1) 2.79 eV below HSE06's conduction-band bottom.", "At a charge of +1, it has 2 F at 1.09 to 1.19 Å. At a charge of −1, it has 3 Mg at 1.88 to 2.09 Å and 3 F at 2.09 to 2.25 Å, and one F atom has moved 0.7 Å away from it.", "The defect's own relaxation in DD-RSH-CAM gained 0.07 eV at +1, 0.01 eV at 0 and 0.07 eV at −1.", "From H₂ gas at 1000 K and 1 bar, whatever else that would form, H⁺ costs −6.40 eV with the Fermi level at the valence-band top.", "The following capture's numbers are only for information, and aren't settled, since one of its two states isn't counted as stable. At a charge of −1 the defect can capture a hole from the valence-band top, which frees 9.96 eV. The atoms then move, by 4.2 amu^½ Å in mass-weighted distance, and give 3.45 eV to phonons, so the emission peaks at 6.51 eV. Of that relaxation, 0.69 eV is the correction for the cell's size, mostly for the ions' polarisation beyond it. The motion and its forces are only those within the cell. By the forces that set off that motion, the phonons' mean energy is 57 meV, and so the Huang–Rhys factor is 61. That makes the band 1.04 eV wide at half its height in the cold, and 1.17 eV at 300 K. The two states' parabolas cross 3.1 eV up, which is the classical barrier to capture without light. Any error in DD-RSH-CAM's gap passes into these energies. This capture is at the level (0/−1), 9.96 eV above the valence-band top and 4.25 eV below the conduction-band bottom. That isn't among the levels above, since the state at a charge of 0 misses being stable by 0.21 eV where it comes nearest. In that state, with one unpaired electron and 58% of the atoms' spin on one H, it has 6 F at 1.91 to 2.30 Å.", "In our tests on seven alkali halides, DD-RSH-CAM's gap was within 0.45 eV of the measured one in five, and 0.8 and 1.3 eV too wide in the two fluorides. So this gap may be too wide, and levels may lie nearer one edge or both than is given."]}, "run_times": ["HSE06 single point, with a search for lower states, in our DFT code, 2 runs (78 to 79 atoms): 225 to 242 s each on 8 vCPUs (AMD EPYC).", "HSE06 relaxation, with a search for lower states, in our DFT code, 5 runs (78 to 79 atoms): 119 to 715 s each on 8 vCPUs (AMD EPYC, Intel Xeon).", "HSE06 band edges of the host in our DFT code (6 atoms): 5 s on 16 vCPUs (AMD EPYC).", "HSE06 relaxation of the host's own cell in our DFT code (6 atoms): 10 s on 8 vCPUs (AMD EPYC).", "HSE06 band edges of the host in our DFT code (6 atoms): 11 s on 8 vCPUs (AMD EPYC).", "DD-RSH-CAM single point, with a search for lower states, in our DFT code, 2 runs (78 to 79 atoms): 546 to 1,225 s each on 8 vCPUs (AMD EPYC, Intel Xeon).", "DD-RSH-CAM relaxation, with a search for lower states, in our DFT code, 5 runs (78 to 79 atoms): 270 to 1,754 s each on 8 vCPUs (AMD EPYC, Intel Xeon).", "DD-RSH-CAM band edges of the host in our DFT code (6 atoms): 10 s on 16 vCPUs (AMD EPYC).", "DD-RSH-CAM relaxation of the host's own cell in our DFT code (6 atoms): 80 s on 8 vCPUs (Intel Xeon).", "DD-RSH-CAM band edges of the host in our DFT code (6 atoms): 14 s on 8 vCPUs (AMD EPYC).", "HSE06 single point of a reference in our DFT code (2 atoms): 5 s on 8 vCPUs (AMD EPYC).", "DD-RSH-CAM single point of a reference in our DFT code (2 atoms): 6 s on 8 vCPUs (AMD EPYC).", "r²SCAN single point, with a search for lower states, in our DFT code, 3 runs (78 to 79 atoms): 30 to 38 s each on 8 vCPUs (AMD EPYC).", "r²SCAN single point of a reference in our DFT code (2 atoms): 7 s on 8 vCPUs (Intel Xeon).", "G₀W₀ of the host in our DFT code (6 atoms): 6 s on 16 vCPUs (AMD EPYC).", "G₀W₀ of a doped supercell in our DFT code, 2 runs (79 atoms): 60 to 112 s each on 16 vCPUs (Intel Xeon)."]}